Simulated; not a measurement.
{"formula": "Pb2YSbO6", "space_group": "C2/m", "property": "band gap under pressure", "method": {"name": "r²SCAN, from cells of slightly less and more volume with the shape and atoms relaxed, at 0 K", "program": "dft", "known_error": "In our tests of r²SCAN on nine mostly stiff crystals without moments, the gap's dE/d ln V was on average 1.0 eV from the measured one and its dE/dP 7 meV per GPa, though a soft crystal's error per GPa can be many times that."}, "notes": ["The slopes leave out spin–orbit coupling, which can change them.", "The remaining notes are on the crystal's structure and ground state.", "A real form can lie above another if it is made at high pressure or temperature. DFT can also misrank two forms, as r²SCAN puts rutile above anatase, and hcp Co above bcc.", "The gap in r²SCAN is typically 20 to 30% too narrow, by our tests.", "With spin–orbit coupling a gap in r²SCAN is usually too narrow, so it needn't be nearer the real one than the gap without."], "values": {"gap_slope_with_pressure_meV_per_GPa": -8.7, "gap_slope_with_log_volume_eV": 1.21, "least_direct_gap_slope_with_log_volume_eV": 1.1, "hydrostatic_bulk_modulus_GPa": 139}, "structure": {"cell": {"a": 10.034, "b": 5.853, "c": 5.955, "beta": 124.88}, "sites": [["Pb", "4i", 0.2452, 0, 0.7221], ["Y", "2a", 0, 0, 0], ["Sb", "2d", 0, 0.5, 0.5], ["O", "4i", 0.267, 0, 0.1945], ["O", "8j", 0.0478, 0.2604, 0.3161]], "relaxed_in": "r²SCAN", "starting_structure": "a calculated one from the Materials Project"}, "ground_state": {"method": "r²SCAN", "program": "dft", "energy_above_hull_meV_per_atom": 21, "band_gap_eV": 2.74, "band_gap_with_spin_orbit_eV": 2.42, "magnetic_order": "none"}, "notes_on_the_results": {"notes": ["With 2% less and more volume (steps of 0.02 in ln V), and the shape and atoms relaxed, the pressure changes by +2.97 and −2.61 GPa, which is a bulk modulus of 139 GPa. Each 1% of volume changes a by 0.24%, b by 0.34% and c by 0.34%, and the angles too.", "The r²SCAN gap changes by −22 meV when squeezed and by +26 meV when stretched, so dE/d ln V is 1.21 eV and dE/dP is −8.7 meV per GPa.", "The least direct gap changes by −20 meV when squeezed and by +24 meV when stretched, so its dE/d ln V is 1.10 eV and its dE/dP is −7.9 meV per GPa.", "The remaining notes are on the crystal's structure and ground state.", "Another structure of this formula, a measured one (COD 4338415) in space group C2/c, lies 9 meV per atom below the crystal."]}, "run_times": {"this_property": ["r²SCAN relaxation in a fixed cell, 7 runs (10 atoms, 294 k-points): from 11 s (2 steps) to 20 s (4 steps) on 16 vCPUs, summing to 1.7 min.", "r²SCAN single point with band energies, 3 runs (10 atoms, 4×4×4 k-mesh, bands at 75 k-points): 12 s each on 4 vCPUs (AMD EPYC), summing to 36 s.", "Together these used 29 vCPU-minutes."]}}